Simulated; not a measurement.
{"formula": "Ag5PTe2Se4", "space_group": "Amm2", "property": "Bader charges", "method": {"name": "r²SCAN+rVV10, with Bader's analysis of the density", "program": "our DFT code", "known_error": "In our tests on over 100 crystals, our DFT code's and VASP's mean charges of an element differed by 0.01 e in the median, and by about 0.3 e at most, in perchlorates, where our DFT code's match a calculation with all the electrons."}, "notes": ["Sites are numbered by element in the order of the structure's list, and are given only where an element's atoms differ by 0.05 e or more.", "A Bader charge is not an oxidation state: in a salt it's usually smaller, and in an alloy it also counts how the atoms share the space.", "Our own script averages the atoms' charges, and gives any maximum of the density on a bond between two like atoms of a non-metal or metalloid to those atoms.", "Electrons between the atoms, as in an electride, count as an atom's unless the density has a maximum there.", "The values leave out spin–orbit coupling."], "structure": {"cell": {"a": 8.172, "b": 11.865, "c": 6.083}, "sites": [["Ag", "2a", 0, 0, 0], ["Ag", "8f", 0.283, 0.1924, 0.523], ["P", "2b", 0.5, 0, 0.0997], ["Te", "4d", 0, 0.2092, 0.8005], ["Se", "4c", 0.2719, 0, 0.2991], ["Se", "4e", 0.5, 0.1522, 0.8778]], "relaxed_in": "r²SCAN+rVV10", "starting_structure": "a calculated one from the Alexandria database"}, "values": {"mean_charges_e": {"Ag": 0.29, "P": 0.5, "Te": -0.19, "Se": -0.4}, "charges_of_unlike_sites_e": {"Ag1": 0.25, "Ag2": 0.3}, "mean_basin_volumes_Å3": {"Ag": 21.4, "P": 15.5, "Te": 31.4, "Se": 27.3}}, "ground_state": {"method": "r²SCAN+rVV10", "program": "our DFT code", "energy_above_hull_meV_per_atom": 60, "magnetic_order": "none"}, "run_times": {"this_property": ["Our DFT code, r²SCAN+rVV10 single point with Bader charges (12 atoms, 384 k-points): 34 s on 16 vCPUs (AMD EPYC)."]}}